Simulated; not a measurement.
{"formula": "La2Ti2O7", "space_group": "P2_1", "property": "point defect", "of": {"defect": "La on Ti's site", "site": ["Ti", "2a", 0.4726, 0.0858, 0.379]}, "method": {"name": "HSE06 supercell at one k-point, with the atoms relaxed from where r²SCAN left them after a search in PBEsol, and corrected for its size, with r²SCAN's changes of energy in a larger supercell of 176 atoms", "program": "VASP 6.6.1, with our DFT code for the band gap and the permittivities, and pydefect 0.10.1 for the correction", "known_error": "This sort of defect wasn't checked systematically, but donors' levels deeper than 0.1 eV were 0.3 eV from measured ones on average, and anion vacancies' 0.5 eV; those tests had no larger supercell and no relaxation in the hybrid."}, "notes": ["In such a compound of Ti, HSE06's gap may be too wide as well as too narrow, and the levels' depths err with it.", "The remaining notes are on the crystal's structure and ground state.", "In a wide-gap oxide of Ti, V, Nb, Ta, Mo or W, the gap in r²SCAN is typically 0 to 15% below the measured edge of absorption, by our tests."], "caution": "Some of these results are doubtful; see the notes after them.", "structure": {"cell": {"a": 7.784, "b": 5.564, "c": 13.078, "beta": 98.57}, "sites": [["La", "2a", 0.1474, 0, 0.0819], ["La", "2a", 0.2267, 0.5906, 0.4026], ["La", "2a", 0.2792, 0.0963, 0.6148], ["La", "2a", 0.3505, 0.5429, 0.8894], ["Ti", "2a", 0.0318, 0.5845, 0.6193], ["Ti", "2a", 0.0775, 0.0533, 0.8225], ["Ti", "2a", 0.4168, 0.5491, 0.1741], ["Ti", "2a", 0.4726, 0.0858, 0.379], ["O", "2a", 0.0334, 0.3308, 0.5178], ["O", "2a", 0.0297, 0.8959, 0.686], ["O", "2a", 0.0864, 0.7929, 0.9076], ["O", "2a", 0.1033, 0.3861, 0.7266], ["O", "2a", 0.1216, 0.2734, 0.9303], ["O", "2a", 0.1741, 0.6319, 0.1952], ["O", "2a", 0.2233, 0.0508, 0.3924], ["O", "2a", 0.2733, 0.6612, 0.5932], ["O", "2a", 0.3274, 0.0217, 0.8084], ["O", "2a", 0.3834, 0.2782, 0.1028], ["O", "2a", 0.4033, 0.7633, 0.0611], ["O", "2a", 0.4381, 0.4001, 0.3154], ["O", "2a", 0.476, 0.3302, 0.5197], ["O", "2a", 0.4897, 0.8919, 0.2704]], "relaxed_in": "r²SCAN", "starting_structure": "a measured one from the Crystallography Open Database"}, "values": {"host_band_gap_eV": 4.56, "stable_charges": null, "transition_levels": [{"charges": "+3/+1", "above_valence_band_eV": null, "below_conduction_band_eV": null}, {"charges": "+1/-1", "above_valence_band_eV": 1.66, "below_conduction_band_eV": 2.91}]}, "ground_state": {"method": "r²SCAN", "program": "our DFT code", "energy_above_hull_meV_per_atom": 0, "magnetic_order": "none"}, "notes_on_the_results": {"notes": ["Charges from +3 to −1 were calculated, in a supercell of 88 atoms whose images lie 9.6 Å apart. There, at one mean-value k-point, away from Γ, VASP relaxed 116 defect structures with PBEsol, and then, with r²SCAN, the best at each charge that the defect held. A relaxation stops, often at its first step in the second functional, once it is predicted to gain under 4 meV more in the first or 8 meV in the second, and that gain is counted. One that runs out of steps may have up to 50 meV left. The size correction (after Kumagai and Oba) uses a static permittivity of 39 to 93 by axis. Each of three sites of Ti had its own search through the charges. The numbers here are for the site Ti4, on which the defect costs least in r²SCAN, to within 0.05 eV, at a charge of +1. Of the four sites that Ti has, only three were calculated.", "VASP then relaxed the perfect cell and five of the defect's structures in HSE06, on the same lattice. The perfect cell's atoms moved by up to 0.03 Å, which gained 0.09 eV, and the defect's structures were given the same moves beforehand. The valence-band top is the perfect cell's highest level, moved by r²SCAN's step from its k-point to the true top. The gap of 4.56 eV is HSE06's by our DFT code on r²SCAN's structure, plus the 0.08 eV by which relaxing widened it at the cell's k-point.", "With r²SCAN, VASP also relaxed the states that are stable or nearly so in a larger supercell, of 176 atoms whose images lie 13.6 Å apart, and corrected them likewise. That changed their energies by +0.04 eV at +3, −0.03 eV at +1, −0.04 eV at 0 and 0.00 eV at −1. HSE06 wasn't run in that cell, and its energies at those charges are given the same changes.", "As the Fermi level rises through the gap, the defect's charge seems to go from +3 to +1, then −1. (+3/+1) isn't settled: at a charge of +2, its electron might trap itself in so polar a crystal, and no distortion that would trap it was calculated. Whatever that state's energy, the charges +3 and +1 cross 0.86 eV above the valence-band top and 3.70 eV below the conduction-band bottom. The charge of +1 may not be stable at all, since the state at a charge of +2 may lie lower. (+1/−1) lies 1.66 eV above the valence-band top and 2.91 eV below the conduction-band bottom. It takes more than one electron at once (negative U), and there the charge 0 lies 0.40 eV higher.", "Counting from the valence-band top, the study from r²SCAN's energies, in HSE06's gap of 4.48 eV on r²SCAN's structure, has (+3/+1) unsettled at 0.68 eV; (+1/−1) at 1.56 eV.", "At a charge of −1, it has 6 O at 2.24 to 2.70 Å, where Ti had 6 O at 1.78 to 2.31 Å, and lies 0.5 Å off the site, and one O atom has moved 0.8 Å away from the defect's site. At a charge of +1, it has 7 O at 2.24 to 2.72 Å, where Ti had 6 O at 1.78 to 2.31 Å, and lies 0.5 Å off the site, and one O atom has moved 1.1 Å away from the defect's site, and two O have formed a bond of 1.45 Å. At a charge of +3, it has 6 O at 2.19 to 2.47 Å, where Ti had 5 O at 1.78 to 2.00 Å, and lies 0.8 Å off the site, and 2 O atoms have moved 1.1 to 1.2 Å off their sites, and two O have formed a bond of 1.45 Å.", "The defect's own relaxation in HSE06 gained 0.08 eV at +3, 0.06 eV at +1, 0.06 eV at 0 and 0.05 eV at −1.", "The following capture's numbers are only for information, and aren't settled, since one of its two states isn't counted as stable. At a charge of 0 the defect can capture an electron from the conduction-band bottom, which frees 3.31 eV. The atoms then move, by 3.5 amu^½ Å in mass-weighted distance, and give 1.71 eV to phonons, so the emission peaks at 1.59 eV. Of that relaxation, 0.27 eV is the correction for the cell's size, mostly for the ions' polarisation beyond it. The motion and its forces are only those within the cell. By the forces that set off that motion, the phonons' mean energy is 65 meV, and so the Huang–Rhys factor is 26. That makes the band 0.79 eV wide at half its height in the cold, and 0.85 eV at 300 K. The two states' parabolas cross 0.37 eV up, which is the classical barrier to capture without light. Any error in HSE06's gap passes into these energies. This capture is at the level (0/−1), 1.26 eV above the valence-band top and 3.31 eV below the conduction-band bottom. That isn't among the levels above, since the state at a charge of 0 misses being stable by 0.40 eV where it comes nearest. In that state, with one unpaired electron and 85% of the atoms' spin on two O, it has 7 O at 2.24 to 2.71 Å, where Ti had 6 O at 1.78 to 2.31 Å, and lies 0.5 Å off the site, and one O atom has moved 0.9 Å away from the defect's site.", "At a charge of +1 at least one starting structure didn't settle, or rearranged the whole cell, and is left out. Where La has a partly filled d or f shell, its levels are less sure, since its starting structures and spins come from semilocal functionals, and a hybrid too can misplace such a shell.", "The levels on the other sites are only for information, and are from r²SCAN's energies in the first supercell, counted from HSE06's valence-band top. On Ti1 it costs 0.51 eV more in mid-gap, and has (+3/+1) at 0.74 eV; (+1/−1) at 1.62 eV. On Ti3 it costs 1.18 eV more in mid-gap, and has (+1/−1) at 1.52 eV.", "This La has no valence electron left to give once the defect's charge is −1, so at +1 and +3 the further holes are on the host's atoms. Only the nearest neighbours are listed, so longer bonds may be left out. An element's sites are numbered in the order in which the structure lists them."]}, "run_times": {"this_property": ["Our DFT code, r²SCAN single point (44 atoms, 18 k-points): 28 s on 4 vCPUs (Intel Xeon 6975P-C).", "Our DFT code, HSE06 single point with band energies (44 atoms, 12 k-points, bands at 7 k-points): 14 min on 16 vCPUs (AMD EPYC).", "Our DFT code, r²SCAN single point with band energies (44 atoms, 36 k-points, bands at 4 k-points): 53 s on 4 vCPUs (AMD EPYC 9R45).", "Our DFT code, r²SCAN DFPT Γ-point phonons, permittivity and Born charges with their ground state (44 atoms, 18 k-points, further k-points of its own for the field's response): 3.8 min on 16 vCPUs (AMD EPYC).", "Our DFT code, r²SCAN DFPT Γ-point phonons with their ground state (44 atoms, 72 k-points): 27 min on 16 vCPUs (AMD EPYC).", "pydefect, finite-size charge corrections, 149 runs: 2 to 5 s each on 4 vCPUs, summing to 6.0 min.", "Its runs, timed or not, include those on the perfect crystal, and the semilocal search for the defect's structures."]}}